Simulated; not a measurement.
{"formula": "YPd2B2C", "space_group": "I4/mmm", "property": "surface energy and work function", "of": {"face": "(1 0 1)", "terminations": ["Pd, with B at 0.40 Å beneath it as cut", "Y, with Pd at 0.89 Å beneath it as cut"]}, "method": {"name": "r²SCAN on a slab", "program": "dft", "known_error": "In our r²SCAN tests, work functions were 0.2 eV too low on average and up to 0.7 (37 faces of 16 crystals), and five elements' mean surface energies within 21% of measurement; compounds' are untested."}, "notes": ["The surface stress is rough: in our test on one face of a metal, it went from 0.8 to 1.9 N/m with the mesh and the thickness.", "The slab's two sides differ, so its energy and stress are their means, and any pair of numbers is in the order of the terminations.", "The slab is bare and stoichiometric. A learned potential (PET-OMat) chose its cut and starting positions, from which r²SCAN relaxed it, with its middle held. A reconstruction may have been missed, and no other thickness was tried."], "values": {"mean_surface_energy_J_per_m2": 1.83, "work_function_eV": [4.56, 2.75], "mean_tensile_surface_stress_averaged_over_directions_N_per_m": 1.3, "outer_atoms_move_out_from_slab_middle_A": [{"Pd": -0.13}, {"Y": -0.39}]}, "structure": {"cell": {"a": 3.751, "c": 10.798}, "sites": [["Y", "2a", 0, 0, 0], ["Pd", "4d", 0, 0.5, 0.25], ["B", "4e", 0, 0, 0.3638], ["C", "2b", 0, 0, 0.5]], "relaxed_in": "r²SCAN", "starting_structure": "a calculated one from the Materials Cloud three-dimensional crystals database, as copied in the data set Massive Atomic Diversity", "slab": {"atoms": 24, "thickness_A": 14.2, "surface_cell": {"a": 3.75, "b": 6.02, "gamma": 108.2}}}, "ground_state": {"method": "r²SCAN", "program": "dft", "energy_above_hull_meV_per_atom": 64, "magnetic_order": "none"}, "notes_on_the_results": {"notes": ["The cut breaks 18.7 Y–B (3.03 Å), 18.7 Y–Pd (3.29 Å), 9.3 Pd–B (2.24 Å), 9.3 Pd–Pd (2.65 Å) and 9.3 Y–C (2.65 Å) bonds per nm², for the two new faces together.", "Another cut of this face gives 1.64 J/m²."]}, "run_times": {"this_property": ["The learned potential PET-OMat, first guess at the structure, which DFT may not use (6 atoms): 9 s on 4 vCPUs (Intel Xeon).", "The learned potential PET-OMat, screening and relaxations of candidate slabs, 3 runs (at most 112 atoms): from 34 s (1 face) to 3.8 min (13 faces) on 16 vCPUs (Intel Xeon), summing to 5.1 min.", "r²SCAN relaxation in a fixed cell, 5 runs (cell with vacuum): from 17 s (18 atoms, 100 k-points, 4 steps) to 74 s (48 atoms, 30 k-points, 6 steps) on 16 vCPUs (AMD EPYC), summing to 3.1 min.", "r²SCAN single point, 6 runs: from 16 s (18 atoms, 225 k-points, cell with vacuum) to 72 s (48 atoms, 72 k-points, cell with vacuum) on 16 vCPUs (AMD EPYC), summing to 3.9 min.", "r²SCAN single point, 3 runs (6 atoms): from 50 s (2,925 k-points) to 86 s (2,772 k-points) on 4 vCPUs (AMD EPYC), summing to 3.5 min.", "Together these used 3.5 vCPU-hours.", "These runs were for 5 cuts of its faces together."]}}